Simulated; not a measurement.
{"material": "amorphous Al₆₀Zr₄₀ oxide", "nominal_atomic_percent": {"Al": 22.22, "O": 62.96, "Zr": 14.81}, "how_its_cells_were_made": "The learned potential PET-MAD-S 1.6 cooled 6 melts of about 99 atoms (starting temperature 3600 to 4000 K) at 79 to 87 K/ps, with its pressure corrected to DFT's, to 45% of their starting temperature, and then to 300 K in a few ps. VASP, in r²SCAN+rVV10 without spin, then relaxed each glass's atoms and volume at 0 K. Springs kept the hot anions from pairing. So fast a quench leaves more disorder than a real glass has, and the composition may really crystallise or unmix.", "cell": "Number 5 of 6. One cell's values scatter about the glass's.", "atoms_in_the_cell": {"Al": 22, "O": 63, "Zr": 15}, "structure": {"method": "A learned potential's quench, last relaxed in r²SCAN+rVV10 by our DFT code.", "cubic_cell_side_angstrom": 10.592, "positions_angstrom": {"Al": [[0.15, 2.77, 2.31], [9.29, 2.65, 6.77], [5.29, 4.37, 1.24], [4.79, 0.59, 10.09], [1.16, 7.01, 5.22], [4.31, 3.16, 5.11], [7.7, 7.99, 9.66], [7.98, 6.65, 2.06], [0.16, 8.43, 2.94], [1.18, 3.5, 4.63], [6.63, 7.68, 6.53], [7.23, 5.04, 6.49], [6.31, 2.44, 8.02], [3.52, 2.62, 7.98], [2.77, 2.09, 1.19], [3.44, 8.49, 9.45], [3.01, 9.9, 1.73], [5.51, 6.08, 9.15], [5.62, 5.7, 4.0], [5.92, 9.78, 7.84], [8.67, 7.41, 4.84], [9.6, 7.42, 7.59]], "O": [[9.14, 7.02, 9.24], [3.43, 8.48, 0.64], [6.19, 5.85, 2.27], [2.0, 9.0, 8.67], [8.33, 5.44, 0.77], [8.17, 9.53, 10.31], [0.73, 10.49, 5.78], [9.44, 0.98, 7.35], [6.79, 0.67, 7.87], [9.05, 3.13, 2.62], [9.8, 7.53, 1.57], [4.63, 9.57, 2.63], [2.53, 3.24, 10.37], [2.6, 7.92, 5.59], [8.81, 1.27, 0.67], [0.01, 0.54, 9.51], [10.3, 3.36, 8.25], [3.67, 10.52, 5.08], [4.12, 7.11, 3.29], [1.27, 7.02, 3.38], [6.78, 4.53, 4.85], [0.51, 1.94, 3.87], [10.29, 8.13, 4.8], [6.25, 7.23, 10.29], [5.36, 4.59, 10.02], [9.8, 9.15, 7.41], [1.02, 1.79, 1.16], [7.82, 8.86, 5.44], [6.63, 3.26, 1.89], [2.79, 4.24, 8.01], [5.26, 8.87, 6.56], [0.95, 5.63, 9.18], [1.35, 4.0, 2.88], [6.05, 0.5, 0.7], [4.9, 2.95, 6.81], [5.93, 7.07, 5.02], [6.18, 6.02, 7.53], [8.51, 6.27, 3.63], [10.26, 3.81, 0.39], [0.38, 6.65, 6.86], [7.12, 8.28, 1.98], [7.19, 0.8, 3.07], [7.67, 3.46, 7.11], [10.43, 3.64, 5.83], [4.2, 4.64, 4.1], [1.68, 5.21, 5.23], [4.28, 2.91, 1.61], [3.27, 0.53, 0.35], [5.5, 2.21, 4.22], [1.55, 5.9, 0.99], [1.6, 9.58, 2.79], [7.16, 8.51, 8.07], [2.63, 2.57, 5.2], [4.75, 9.7, 9.13], [4.81, 1.98, 9.04], [9.49, 9.84, 3.17], [8.58, 1.68, 5.22], [3.94, 5.62, 1.23], [8.35, 6.56, 6.44], [7.55, 2.51, 9.45], [3.87, 6.8, 9.1], [3.12, 1.05, 2.67], [2.07, 1.56, 8.15]], "Zr": [[0.93, 10.36, 7.85], [0.75, 2.41, 9.75], [8.52, 0.64, 9.27], [5.14, 7.69, 1.62], [5.23, 1.2, 2.47], [0.98, 4.76, 7.25], [1.98, 0.59, 4.33], [4.2, 8.62, 4.83], [8.1, 10.19, 1.78], [10.27, 5.99, 0.21], [2.57, 5.65, 2.86], [8.21, 3.32, 0.64], [7.53, 2.75, 3.92], [2.79, 5.25, 10.04], [9.29, 10.28, 5.53]]}}, "density": {"method": "The volume that VASP's r²SCAN+rVV10 gave after the learned potential's quench.", "known_error": "It was 4% from the measured density (root mean square) in 45 oxide glasses and dense films.", "g_per_cm3": 4.15}, "thermal_conductivity": {"method": "Calculated by the harmonic theory of Allen and Feldman, in r²SCAN+rVV10 without spin, by our plane-wave PAW DFT code. That relaxed the cell's atoms again at its volume, to 0.003 eV/Å, and found its force constants by perturbation theory, at 500 eV and Γ. They were interpolated to 4×4×4 wavevectors, with the long-ranged forces of the Born charges. A mode's diffusivity sums its couplings to the others by the heat flux, and we gave that sum's delta function a Gaussian's standard deviation of 1.4 meV, which is four spacings of the lower half of the modes. The modes have Bose–Einstein statistics, and the structure is frozen at every temperature. Anharmonicity, the long free paths of sound waves, any electrons' heat and a film's interfaces are left out.", "known_error": "It usually reads low, and it failed its check on films. For about 55 bulk oxide glasses at room temperature, it gave a median 0.8 of the measured value, and 0.65 to 1.1 for eight in ten. About a quarter of those were measured as diffusivities, which we multiplied by our own heat capacities. For 19 oxide and nitride films the median was 0.8 too, but that range was 0.5 to 1.6, and it predicted the changes between one laboratory's films no better than assuming none. In–Zn and In–Ga–Zn oxides read 0.45 to 0.75, and no oxide of Hf or Zr could be checked. Other temperatures are nearly unchecked, and the cold values can be much lower still, as Si₃N₄'s was at 100 K.", "at_300_k_w_per_m_k": 1.06, "along_x_y_and_z_at_300_k_w_per_m_k": [1.09, 1.02, 1.07], "by_temperature_w_per_m_k": {"100 K": 0.442, "150 K": 0.666, "200 K": 0.839, "250 K": 0.966, "300 K": 1.06, "400 K": 1.18, "500 K": 1.25, "600 K": 1.29}}, "dielectric_response": {"method": "Perturbation theory in r²SCAN+rVV10 by our DFT code, on a shifted 2×2×2 mesh, with the ions' part from the harmonic modes at Γ. One soft mode can dominate that part in a cell.", "known_error": "These weren't themselves checked against measurements. In 356 oxide cells both constants were a median 2% above those of a method in VASP, whose static constant erred by about 25% against measured oxides. That one was 1.6 to 1.8 times too high for five of nine films with much La or Zr, and only 0.4 to 0.6 of the four highest measured constants, those of Nb₂O₅, SrTa₂O₆, LaLuO₃ and a bismuth borate.", "electronic_dielectric_constant": 3.55, "static_dielectric_constant": 13.3, "mean_born_charges_e": {"Al": 2.91, "O": -2.14, "Zr": 4.73}}, "run_times": ["r²SCAN+rVV10 relaxation, perturbation theory with a field and Allen–Feldman sums in our DFT code (100 atoms): 457 s on 16 vCPUs (AMD EPYC)."]}